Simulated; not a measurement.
{"formula": "Fe3Ni7", "space_group": "C2/m", "property": "Bader charges", "method": {"name": "r²SCAN, with Bader's analysis of the density", "program": "our DFT code", "known_error": "In our tests on over 100 crystals, our DFT code's and VASP's mean charges of an element differed by 0.01 e in the median, and by about 0.3 e at most, in perchlorates, where our DFT code's match a calculation with all the electrons."}, "notes": ["Sites are numbered by element in the order of the structure's list, and are given only where an element's atoms differ by 0.05 e or more.", "A Bader charge is not an oxidation state: in a salt it's usually smaller, and in an alloy it also counts how the atoms share the space.", "Our own script averages the atoms' charges, and gives any maximum of the density on a bond between two like atoms of a non-metal or metalloid to those atoms.", "Electrons between the atoms, as in an electride, count as an atom's unless the density has a maximum there.", "The remaining notes are on the crystal's structure and ground state.", "r²SCAN puts the magnetic metals Cr, Fe and Co too low in energy beside many of their compounds, so one that has been made can seem unstable, most of all where that element is among its competing phases.", "r²SCAN can give a metal moments that are too large, or that the real one lacks, and can choose the wrong order."], "values": {"mean_charges_e": {"Fe": 0.47, "Ni": -0.2}, "charges_of_unlike_sites_e": {"Fe1": 0.51, "Fe2": 0.44, "Ni1": -0.18, "Ni2": -0.23, "Ni3": -0.21, "Ni4": -0.17}, "mean_basin_volumes_Å3": {"Fe": 10.3, "Ni": 11.2}}, "structure": {"cell": {"a": 12.756, "b": 3.531, "c": 4.97, "beta": 102.17}, "sites": [["Fe", "2a", 0, 0, 0], ["Fe", "4i", 0.1968, 0, 0.6117], ["Ni", "2c", 0, 0, 0.5], ["Ni", "4i", 0.2003, 0, 0.1079], ["Ni", "4i", 0.3993, 0, 0.6935], ["Ni", "4i", 0.4014, 0, 0.1967]], "relaxed_in": "r²SCAN", "starting_structure": "a calculated one from the Alexandria database"}, "ground_state": {"method": "r²SCAN", "program": "our DFT code", "energy_above_hull_meV_per_atom": 14, "magnetic_order": "ferromagnetic"}, "run_times": {"this_property": ["Our DFT code, r²SCAN single point with Bader charges (10 atoms, 864 k-points, spin-polarised): 56 s on 16 vCPUs (AMD EPYC)."]}}